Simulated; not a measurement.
{"material": "amorphous Zr₉₀Ti₁₀ oxide", "family": "amorphous high-κ oxides", "design": {"base": "Zr", "second": "Ti", "second_percent": 10, "third": null, "third_percent": 0, "fourth": null, "fourth_percent": 0, "nitrogen": 0}, "nominal_atomic_percent": {"O": 66.67, "Ti": 3.33, "Zr": 30.0}, "method": "One cell of this glass, which learned potentials quenched from the melt and DFT then relaxed. One cell's values scatter about the glass's. Springs kept the hot anions from pairing. So fast a quench leaves more disorder than a real glass has, and the composition may really crystallise or unmix. VASP then calculated the cells in r²SCAN+rVV10 at one k-point, without spin. A cell counts as relaxed if no force is over 0.15 eV/Å. A learned potential proposes how the ions follow a strain or a field, and directions in which it slides are pinned. That can leave one cell's modulus a fifth too high. The moduli are Voigt's averages, an upper bound. Neighbours are counted within 1.32 times the cation's usual distance to its three nearest anions, and their means are over the cations. The mean bond length averages each kind of bond's median. The formation energy is from the elements' crystals and molecules, whose runs had their own cutoff and k-meshes, with no correction. The electrons' responses are plain r²SCAN's. The spectrum is of independent electrons on a finer mesh, with the empty bands raised by HSE06's shift. Tauc's line is fitted where α is 30,000 to 200,000 per cm, and no gap is given where it ends well below the cells' lowest transitions. The index is at 633 nm, from ε∞ in a finite field, with that spectrum's dispersion.", "check_against_measurements": {"summary": "Against measurements on dense films and bulk glasses of oxides and oxynitrides, this method's mean error, and its root-mean-square error in a change, were: density 1% low and 5% (45 cases); Young's modulus 18% low and 21% (29 cases); index 1% high and 3% (34 cases); dielectric constant κ 3% low and 37% (76 cases); Tauc gap 13% low and 23% (31 cases, and 1 with no value). Over amorphous materials of all sorts, they were 1% high and 2% for 50 bond lengths, and 1% high and 13% for 53 coordination numbers. No formation energy or thermal conductivity was compared.", "properties": {"density": {"bar": "met", "least_change_taken_as_resolved": "12%"}, "Young's modulus": {"bar": "missed, with an error in a change of 21% (23% among films), against a bar of 11% and 64% for predicting no change", "least_change_taken_as_resolved": "26%"}, "refractive index": {"bar": "missed, with an error in a change of 4.1% among films, against a bar of 3.5% and 19% for predicting no change", "least_change_taken_as_resolved": "7%"}, "dielectric constant κ": {"bar": "missed, with an error in a change of 37% (45% among films), against a bar of 15% and 90% for predicting no change", "least_change_taken_as_resolved": "57%"}, "Tauc gap": {"bar": "missed, with an error in a change of 23%, against a bar of 9% and 39% for predicting no change", "least_change_taken_as_resolved": "26%"}, "mean bond length": {"bar": "missed, with an error in a change of 2.7% among films, against a bar of 2% and 22% for predicting no change", "least_change_taken_as_resolved": "4%"}, "mean coordination number": {"bar": "missed, with an error in a change of 13% (15% among films), against a bar of 10% and 69% for predicting no change", "least_change_taken_as_resolved": "17%"}}}, "known_limit": "In the comparison with measurements, five of nine films with much La or Zr had a calculated κ of 1.6 to 1.8 times the measured one, though two of LaLuO₃ had a third too little. So a rise in κ that comes from adding either may not be real.", "atoms_in_the_cell": {"O": 66, "Ti": 3, "Zr": 30}, "density_g_per_cm3": 5.415, "youngs_modulus_gpa": 131.814, "mean_coordination": 6.485, "mean_bond_length_angstrom": 2.115, "formation_energy_ev_per_atom": -3.637, "static_dielectric_constant": 22.021, "refractive_index": 2.216, "tauc_gap_ev": 4.797, "bulk_modulus_gpa": 123.437, "shear_modulus_gpa": 49.853, "electronic_dielectric_constant": 4.734, "hse06_gap_between_levels_at_gamma_ev": 4.718, "failures": [], "structure_from_the_learned_potential": {"cubic_cell_side_angstrom": 10.637, "positions_angstrom": {"O": [[4.918, 5.396, 5.056], [9.304, 2.05, 2.684], [5.382, 2.849, 5.479], [10.584, 5.134, 5.201], [6.532, 2.716, 8.237], [3.091, 5.613, 1.22], [7.423, 4.487, 2.256], [9.762, 4.046, 7.394], [8.826, 9.834, 2.846], [2.334, 5.366, 6.348], [5.65, 8.256, 5.369], [6.676, 8.159, 7.675], [7.514, 6.42, 4.894], [6.559, 10.28, 4.039], [10.232, 0.919, 4.941], [3.237, 1.902, 4.417], [8.818, 1.654, 8.699], [4.402, 6.101, 7.916], [3.981, 9.96, 3.689], [5.606, 7.093, 10.329], [0.693, 5.712, 0.384], [3.478, 0.725, 8.308], [4.866, 0.189, 5.988], [5.979, 6.617, 2.798], [8.589, 5.169, 10.589], [7.591, 10.303, 10.35], [2.36, 4.922, 3.672], [3.238, 7.366, 4.478], [10.1, 0.203, 0.344], [8.478, 7.342, 2.169], [9.809, 10.028, 7.605], [4.924, 2.148, 10.084], [1.067, 2.117, 8.525], [2.698, 2.709, 1.069], [6.716, 2.209, 3.304], [9.119, 6.976, 7.885], [4.82, 3.984, 2.988], [10.245, 4.543, 2.603], [7.433, 2.344, 0.461], [1.602, 8.046, 6.201], [5.583, 4.704, 0.376], [8.38, 3.49, 4.99], [4.539, 9.624, 10.313], [1.373, 10.622, 2.965], [1.827, 10.415, 5.703], [7.545, 1.171, 6.047], [8.401, 9.365, 5.331], [8.039, 7.731, 10.278], [1.406, 9.378, 8.689], [2.678, 4.284, 9.323], [3.524, 7.984, 1.837], [3.426, 3.075, 7.202], [10.548, 8.184, 0.142], [3.785, 8.733, 7.551], [0.776, 5.924, 8.333], [1.152, 2.531, 3.065], [2.833, 7.338, 9.745], [10.069, 7.563, 5.202], [6.527, 8.913, 1.692], [1.055, 7.205, 2.779], [7.21, 4.969, 6.891], [1.267, 2.953, 5.64], [2.019, 0.48, 10.47], [6.245, 0.094, 8.272], [4.829, 1.029, 1.96], [0.187, 2.975, 0.53]], "Ti": [[7.239, 1.35, 9.504], [3.146, 9.732, 8.992], [1.551, 1.075, 4.421]], "Zr": [[2.946, 2.276, 9.739], [1.675, 7.404, 0.932], [1.201, 3.942, 7.55], [10.469, 9.473, 5.904], [5.608, 2.866, 1.332], [8.869, 9.179, 0.961], [4.97, 1.779, 7.318], [7.069, 6.279, 0.983], [2.413, 6.964, 7.739], [4.036, 6.206, 3.012], [5.097, 1.144, 4.045], [8.11, 2.938, 7.036], [6.719, 9.837, 6.372], [1.229, 6.616, 4.648], [6.572, 4.327, 4.119], [9.054, 5.962, 6.249], [9.008, 3.524, 1.231], [4.144, 5.644, 9.972], [10.329, 3.368, 4.256], [3.492, 9.129, 5.45], [7.407, 8.217, 3.644], [4.693, 9.608, 1.75], [3.404, 3.807, 5.237], [6.367, 8.831, 9.543], [0.941, 1.2, 1.439], [1.51, 4.286, 1.69], [0.155, 0.382, 9.052], [5.879, 6.503, 6.56], [8.31, 0.826, 4.003], [9.832, 6.527, 9.688]]}}, "structure_relaxed_by_dft": {"cubic_cell_side_angstrom": 10.648, "positions_angstrom": {"O": [[4.924, 5.404, 5.074], [9.351, 2.021, 2.651], [5.407, 2.84, 5.503], [10.633, 5.112, 5.228], [6.565, 2.708, 8.258], [3.084, 5.626, 1.219], [7.424, 4.495, 2.273], [9.768, 4.029, 7.396], [8.83, 9.849, 2.85], [2.362, 5.379, 6.364], [5.654, 8.27, 5.38], [6.675, 8.17, 7.69], [7.534, 6.449, 4.91], [6.575, 10.295, 4.058], [10.259, 0.931, 4.93], [3.259, 1.914, 4.415], [8.844, 1.647, 8.721], [4.426, 6.123, 7.929], [3.981, 9.988, 3.699], [5.599, 7.102, 10.353], [0.679, 5.726, 0.376], [3.481, 0.724, 8.319], [4.879, 0.185, 6.013], [5.984, 6.638, 2.817], [8.58, 5.176, 10.611], [7.587, 10.312, 10.363], [2.381, 4.915, 3.688], [3.261, 7.373, 4.474], [10.089, 0.2, 0.347], [8.48, 7.354, 2.169], [9.818, 10.047, 7.598], [4.906, 2.168, 10.077], [1.067, 2.131, 8.517], [2.694, 2.728, 1.059], [6.734, 2.215, 3.308], [9.05, 6.921, 7.905], [4.84, 3.994, 3.009], [10.252, 4.535, 2.618], [7.426, 2.356, 0.464], [1.625, 8.068, 6.193], [5.569, 4.713, 0.393], [8.41, 3.448, 4.968], [4.534, 9.642, 10.329], [1.365, 10.646, 2.95], [1.845, 10.428, 5.685], [7.573, 1.161, 6.054], [8.43, 9.365, 5.336], [8.034, 7.74, 10.296], [1.394, 9.393, 8.675], [2.662, 4.308, 9.317], [3.516, 7.996, 1.84], [3.432, 3.07, 7.219], [10.551, 8.194, 0.14], [3.785, 8.746, 7.574], [0.749, 5.955, 8.305], [1.175, 2.54, 3.061], [2.815, 7.342, 9.757], [10.098, 7.547, 5.243], [6.52, 8.927, 1.691], [1.056, 7.166, 2.786], [7.2, 4.913, 6.808], [1.295, 2.942, 5.636], [1.978, 0.501, 10.459], [6.266, 0.102, 8.283], [4.839, 1.039, 1.969], [0.173, 2.999, 0.524]], "Ti": [[7.264, 1.351, 9.523], [3.132, 9.747, 9.003], [1.578, 1.082, 4.42]], "Zr": [[2.928, 2.289, 9.735], [1.671, 7.417, 0.939], [1.203, 3.962, 7.545], [10.495, 9.484, 5.902], [5.602, 2.87, 1.338], [8.867, 9.194, 0.964], [4.982, 1.776, 7.354], [7.058, 6.287, 0.995], [2.406, 6.982, 7.747], [4.045, 6.198, 3.014], [5.118, 1.146, 4.063], [8.122, 2.93, 7.03], [6.75, 9.847, 6.382], [1.25, 6.61, 4.658], [6.59, 4.322, 4.154], [9.082, 5.95, 6.244], [9.003, 3.54, 1.244], [4.144, 5.659, 9.978], [10.365, 3.347, 4.27], [3.521, 9.13, 5.456], [7.424, 8.229, 3.652], [4.682, 9.628, 1.756], [3.431, 3.813, 5.258], [6.356, 8.844, 9.558], [0.896, 1.221, 1.445], [1.502, 4.297, 1.687], [0.139, 0.398, 9.061], [5.901, 6.515, 6.568], [8.329, 0.837, 3.999], [9.82, 6.534, 9.707]]}}, "run_times": ["melt and quench on the learned potential PET-MAD-S 1.6 (with VASP's single points, to correct its pressure), 6 runs (99 to 102 atoms): 4,304 to 10,746 s each on 4 vCPUs (AMD EPYC, Intel Xeon).", "r²SCAN+rVV10 relaxation in VASP, 6 runs (99 to 102 atoms): 344 to 1,071 s each on 16 vCPUs (AMD EPYC, Intel Xeon).", "r²SCAN response to a field in VASP, 4 runs (99 to 102 atoms): 1,000 to 2,241 s each on 16 vCPUs (AMD EPYC, Intel Xeon).", "r²SCAN+rVV10 force constants in VASP, 4 runs (99 to 102 atoms): 527 to 995 s each on 16 vCPUs (AMD EPYC, Intel Xeon).", "r²SCAN+rVV10 elastic constants in VASP, 6 runs (99 to 102 atoms): 893 to 1,405 s each on 16 vCPUs (AMD EPYC, Intel Xeon).", "HSE06 levels in VASP, 4 runs (99 to 102 atoms): 194 to 320 s each on 16 vCPUs (AMD EPYC, Intel Xeon).", "r²SCAN optical spectrum in VASP, 4 runs (99 to 102 atoms): 689 to 782 s each on 16 vCPUs (AMD EPYC, Intel Xeon)."]}